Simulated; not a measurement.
{"formula": "Sr2Pt4AgAs3", "space_group": "P-4m2", "property": "optical response and colour of a metal", "method": {"name": "r²SCAN", "program": "dft", "known_error": "In our tests on 21 metals, its reflectance near 633 nm missed the measured one by 4 percentage points in the median, but by 19 to 28 in copper, TiN and AuAl₂, and in an earlier test by 38 in VN."}, "notes": ["The spectrum is that of independent particles, without local fields or spin–orbit coupling. The free electrons' damping isn't calculated, but taken as 0.1 eV. The transitions between bands are smeared by 0.1 eV, and their lifetimes, which would smooth peaks and dips, are left out.", "A reflectance is a flat surface's at normal incidence, and the colour is that of its mirror reflection in daylight. They and ε are means over polarisations. The film is free-standing and has that mean ε, and the sunlight is AM1.5G. The sphere is far smaller than the wavelength, and a value for a range is a mean over photon energy.", "The lowest plasmon is taken as the first energy at which ε₁ rises through zero with an ε₂ under 2, or under 5 if that zero is sharp. The strongest peak of energy loss can lie far higher. Over 8 eV ε₁ often grazes zero, so the plasmon can be many eV wide, and another zero could have counted. Its energy hasn't been tested against measurement."], "values": {"unscreened_plasma_energy_of_free_electrons_eV": 4.26, "least_unscreened_plasma_energy_over_polarisations_eV": 3.67, "polarisation_of_plasmon_and_onset": "across c", "lowest_plasmon_eV": 13.45, "interband_onset_eV": null, "reflectance_percent": {"450 nm": 40, "550 nm": 49, "633 nm": 47, "650 nm": 46}, "permittivity_at_633_nm": {"ε1": 2.2, "ε2": 15}, "interband_ε2": {"0.5 eV": 24, "0.75 eV": 21, "1 eV": 20, "1.25 eV": 15, "1.5 eV": 13, "2 eV": 15, "3 eV": 12, "5 eV": 5.8}, "colour_CIELAB": {"L*": 75, "a*": -5, "b*": 7, "C*": 9}, "sunlight_absorbed_by_an_opaque_piece_percent": 49, "daylight_through_a_10_nm_film_percent": 32, "width_of_hyperbolic_range_eV": 0.0, "absorption_of_a_small_sphere_in_water_um2_per_um3": {"400 to 700 nm": 19, "700 to 1350 nm": 8.7}, "mean_interband_ε2_from_800_to_2500_nm": 18}, "structure": {"cell": {"a": 4.471, "c": 10.115}, "sites": [["Sr", "2g", 0, 0.5, 0.2516], ["Pt", "1a", 0, 0, 0], ["Pt", "1b", 0.5, 0.5, 0], ["Pt", "2g", 0, 0.5, 0.6375], ["Ag", "1c", 0.5, 0.5, 0.5], ["As", "1d", 0, 0, 0.5], ["As", "2g", 0, 0.5, 0.8764]], "relaxed_in": "r²SCAN", "starting_structure": "a calculated one from the Alexandria database"}, "ground_state": {"method": "r²SCAN", "program": "dft", "energy_above_hull_meV_per_atom": 98, "magnetic_order": "none"}, "notes_on_the_results": {"notes": ["The free electrons' plasma energy is 4.26 eV (4.5 across c and 3.7 along c). The plasmon is given for light polarised across c, where the crystal conducts best. That polarisation's ε₁ first rises through zero at 1.38 eV, but with an ε₂ of 11 that is too damped to count as a plasmon. The lowest zero that is sharp, or has little loss, is the plasmon at 13.45 eV.", "For light polarised across c, the ε₂ of the transitions between bands is already over 1 at 0.3 eV, the lowest energy that is looked at, so no onset is given. A clear window, in which it stays under 1 just above the plasmon, is looked for only where the plasmon lies under 5 eV.", "At 633 nm, by axis, ε is 5.6 + 13i across c and −4.6 + 19i along c. Depending on the polarisation, it reflects 41% across c and 58% along c, a contrast of 17 points.", "The absorption of a small sphere of it in water has no strong, clear peak between 0.5 and 5 eV, but rises to 51 μm² per μm³ by 5 eV. The sphere's plasmon needs ε₁ near −3.5 and a small ε₂.", "From 1.65 eV to 3.09 eV, ε₁ is negative for one polarisation and positive for another, and that is the widest of several such stretches. But to count as hyperbolic it has to be larger in size than ε₂ in both, and no such range is 0.05 eV wide. Within that stretch it comes nearest at 2.16 eV, where ε is 5.9 + 13i across c and −6.6 + 15i along c."]}, "run_times": {"this_property": ["r²SCAN single point with independent-particle optics (10 atoms, 294 k-points, 147-point k-mesh for the optics, 170 bands, k·p interpolation between the k-points): 2.8 min on 4 vCPUs (Intel Xeon)."]}}